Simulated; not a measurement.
{"material": "amorphous SiO₂/largely crystalline HfO₂ with an oxide layer of 75% Ce and 25% Nb", "family": "dipole layers between amorphous silica and largely crystalline hafnia", "design": {"dopant": "Nb", "codopant": "Ce", "share": 75}, "added_cations_1e14_per_cm2": {"Ce": 5.44, "Nb": 1.81}, "method": "Learned potentials made this structure. NEP89 quenched the two films, and PET-MAD relaxed them, and then, with every mass set to 25 u, melted the middle of the stack at 5000 K, held it at 3200 K for 4.5 ps, cooled it to 1400 K in 9 ps and then to 100 K, and relaxed it. r²SCAN at 500 eV (PAW, Γ point, dipole correction) then relaxed it for up to 12 steps, towards 0.12 eV/Å. Atoms tagged 0 stayed where the potentials put them, and those tagged 2 moved as one body. The undoped stacks' and crystalline oxides' values were calculated beforehand in the DFT code, with the same PAW files. A threshold shift is the vacuum step of a blank, which is the same stack with a layer of HfO₂, less this stack's.", "check_against_measurements": "This method missed its check: for six elements, differences between mean shifts were 0.32 V off, where 0.25 was allowed and predicting no change gives 0.44. That supports a large change's direction, and not its size. The other quantities are unchecked. No measured shift was compared for Ce. No measured shift was compared for Nb.", "limits": "There is no silicon channel, gate metal or fixed charge, and the layer was put at the interface by hand. The potentials have no explicit long-range electrostatics. PET-MAD's energies favour large dipoles more than r²SCAN's do, so it probably exaggerates differences between layers. The slab's free faces can set its gap. The melt's height is fixed by an assumed volume for each oxide, which the added thickness mostly repeats.", "note": "This is one small glass. Its step scatters from glass to glass by 0.6 to 1.2 V, depending on the layer, so only the mean of many is a prediction. A state's shares are as the DFT code divides it among the atoms, and another division would give other shares.", "zero_of_the_shifts": "The blank only adds HfO₂ to HfO₂, which should shift nothing, yet its vacuum step lies 0.26 ± 0.05 V from that of the stack with no layer, for an unknown cause. So the zero of these shifts is unsure by about that much, and those from the blank were mostly more negative than the measured ones.", "threshold_shift_of_all_cells_V": {"mean": -0.548, "standard_error": 0.058, "cells": 121, "mean_from_the_stack_with_no_layer": -0.285}, "r2SCAN": {"vacuum_step_hafnia_less_silica_eV": -0.359, "slab_gap_eV": 1.777, "highest_filled_state_shares": {"Si": 0.0, "O": 0.91, "Hf": 0.02, "Nb": 0.0, "Ce": 0.06}, "lowest_empty_state_shares": {"Si": 0.0, "O": 0.04, "Hf": 0.0, "Nb": 0.0, "Ce": 0.96}, "threshold_shift_V": -1.419, "largest_force_left_eV_per_angstrom": 0.11, "dopants": {"Ce": {"effective_coordination_number": 5.05, "oxygen_bond_angstrom": 2.228, "share_of_its_oxygens_on_Si": 0.35, "share_of_its_oxygens_on_Hf": 0.5}, "Nb": {"effective_coordination_number": 4.94, "oxygen_bond_angstrom": 1.923, "share_of_its_oxygens_on_Si": 0.0, "share_of_its_oxygens_on_Hf": 0.7}}, "Si_O_Si_bridges": 41, "oxygens_on_one_Si": 13, "O_O_bonds": 0}, "structure_from_the_learned_potentials": {"cell_angstrom": [10.5, 10.5, 30.0], "elements": "Si O O Si O O O O O O O O O O Si O O O O Si O Si O Si O O O Si O O Si O Si Si O O O O O Si O O Si Si Si Si Si O O O O O O Si Si O O O Si Si Si Si O O O O O O Si Si O O O O O Hf O O Hf Hf O O O Hf Hf O Hf O Hf O O Hf O O O O O O O O O O Hf Hf O Hf O Hf Hf Hf O O Hf O O O O O O O O Hf O O O O O O Hf O O Hf O Hf Hf O Hf O Hf Hf Hf O O O Nb O Ce O Nb O O Ce O O O O Ce O O O O Ce O Ce O O O Ce O", "tags": "0110000011001011011111110101001001100110111010111110011011000011000001101222211212122212221112222212212111211111211122111211212112221111222121221111111111111111111111111", "positions_angstrom": [[5.218, 5.362, 8.187], [1.635, 6.284, 11.79], [0.348, 4.941, 9.838], [4.324, 3.213, 6.298], [1.137, 1.319, 6.114], [6.629, 0.207, 6.316], [0.399, 10.289, 8.268], [4.559, 6.758, 7.628], [2.496, 5.465, 9.297], [1.478, 1.82, 18.763], [2.836, 3.386, 5.656], [2.194, 7.564, 6.844], [0.905, 7.891, 9.914], [7.838, 1.337, 8.433], [1.802, 3.953, 9.29], [8.991, 3.286, 9.527], [4.456, 1.588, 6.427], [8.991, 9.175, 9.789], [10.373, 4.878, 16.423], [8.858, 9.927, 11.244], [5.559, 5.556, 9.732], [4.246, 9.988, 9.619], [3.387, 0.713, 10.264], [10.024, 10.258, 15.228], [0.028, 6.51, 5.695], [2.271, 9.32, 12.76], [10.154, 7.907, 7.849], [1.415, 6.37, 10.246], [5.563, 3.87, 5.422], [4.366, 4.037, 7.72], [3.179, 1.964, 11.263], [4.326, 9.26, 6.475], [7.028, 4.199, 6.124], [9.249, 4.833, 9.276], [7.373, 2.84, 16.885], [3.38, 8.829, 8.84], [7.637, 2.713, 6.332], [5.03, 9.223, 10.765], [9.797, 8.656, 14.978], [1.472, 2.885, 6.392], [7.51, 5.632, 16.448], [0.724, 7.692, 17.169], [6.101, 8.811, 11.907], [0.607, 7.782, 6.525], [6.091, 3.087, 11.966], [0.201, 0.11, 6.646], [2.079, 0.151, 13.605], [4.49, 2.839, 11.652], [2.482, 2.351, 16.534], [7.34, 9.83, 11.704], [5.572, 9.068, 13.376], [1.792, 2.91, 7.984], [9.182, 0.542, 6.335], [6.73, 5.848, 10.83], [8.169, 1.935, 9.898], [9.522, 5.233, 7.745], [6.847, 2.315, 10.742], [2.162, 3.024, 10.532], [10.381, 8.952, 9.081], [7.81, 1.194, 6.832], [5.103, 0.162, 6.868], [3.623, 8.076, 7.414], [8.216, 5.758, 10.086], [9.108, 1.0, 10.828], [5.194, 0.178, 8.476], [0.514, 9.245, 5.811], [6.644, 5.122, 7.419], [0.252, 3.848, 5.919], [9.777, 5.136, 6.158], [2.257, 7.494, 16.515], [5.753, 0.912, 15.441], [8.309, 4.967, 5.436], [1.918, 9.791, 18.918], [5.491, 8.387, 22.754], [5.492, 5.668, 22.569], [1.994, 6.922, 24.151], [1.993, 5.668, 22.569], [2.089, 7.279, 19.141], [8.934, 5.906, 20.426], [5.489, 1.667, 24.142], [9.966, 6.019, 14.047], [3.739, 0.374, 24.507], [0.177, 6.972, 20.646], [7.24, 9.504, 23.039], [0.241, 4.259, 23.057], [1.988, 3.142, 22.76], [3.765, 8.412, 19.243], [7.238, 2.814, 24.577], [8.988, 1.667, 24.145], [8.991, 3.145, 22.764], [3.21, 8.832, 16.985], [7.489, 2.086, 15.102], [6.432, 1.976, 19.692], [7.24, 8.068, 24.573], [1.984, 0.418, 22.556], [8.995, 5.673, 22.575], [8.988, 0.42, 22.556], [1.993, 8.389, 22.753], [7.234, 7.081, 20.482], [0.238, 2.813, 24.578], [5.489, 0.416, 22.555], [8.572, 0.447, 15.167], [3.741, 4.257, 23.049], [0.273, 8.319, 19.129], [5.369, 7.122, 18.715], [5.506, 5.783, 20.4], [3.742, 8.07, 24.572], [1.976, 0.647, 20.464], [7.264, 8.507, 18.947], [2.269, 0.368, 17.09], [3.88, 7.035, 20.755], [3.645, 9.728, 20.871], [5.492, 6.92, 24.152], [6.538, 4.651, 11.886], [0.279, 1.857, 20.919], [3.778, 4.546, 20.833], [7.238, 0.372, 24.512], [3.744, 5.625, 24.524], [1.767, 4.341, 19.01], [5.636, 4.502, 18.731], [3.639, 1.8, 20.541], [3.742, 9.505, 23.035], [7.284, 4.526, 20.852], [7.262, 10.006, 20.86], [7.242, 5.625, 24.529], [9.039, 9.63, 18.96], [8.992, 8.391, 22.761], [0.241, 9.76, 20.874], [9.076, 0.47, 20.437], [5.491, 3.141, 22.758], [0.249, 5.626, 24.532], [1.988, 1.667, 24.144], [5.515, 9.614, 18.984], [5.328, 0.565, 20.389], [7.432, 3.37, 18.741], [9.059, 2.023, 19.134], [0.243, 9.507, 23.037], [0.236, 0.372, 24.513], [8.994, 6.924, 24.158], [2.1, 5.799, 20.478], [7.24, 4.259, 23.054], [3.159, 6.214, 16.931], [3.739, 2.814, 24.573], [0.246, 8.07, 24.571], [0.031, 4.346, 14.714], [5.161, 7.368, 15.298], [3.642, 3.032, 18.503], [4.634, 3.791, 16.215], [0.199, 3.181, 19.497], [0.519, 0.328, 14.028], [1.801, 3.826, 14.276], [0.75, 7.827, 13.23], [9.03, 7.143, 18.663], [7.223, 8.388, 16.949], [3.998, 1.03, 18.121], [2.572, 1.46, 12.692], [5.486, 9.391, 15.504], [9.891, 9.172, 12.17], [1.983, 7.512, 14.921], [0.374, 0.047, 16.579], [0.245, 4.467, 20.977], [9.093, 6.893, 16.317], [9.216, 4.465, 18.976], [3.618, 2.716, 14.835], [6.314, 2.636, 13.48], [9.147, 3.128, 14.419], [6.574, 7.277, 11.53], [5.355, 5.908, 16.731], [2.969, 0.3, 14.987]]}, "structure_after_r2SCAN": {"cell_angstrom": [10.5, 10.5, 30.0], "elements": "Si O O Si O O O O O O O O O O Si O O O O Si O Si O Si O O O Si O O Si O Si Si O O O O O Si O O Si Si Si Si Si O O O O O O Si Si O O O Si Si Si Si O O O O O O Si Si O O O O O Hf O O Hf Hf O O O Hf Hf O Hf O Hf O O Hf O O O O O O O O O O Hf Hf O Hf O Hf Hf Hf O O Hf O O O O O O O O Hf O O O O O O Hf O O Hf O Hf Hf O Hf O Hf Hf Hf O O O Nb O Ce O Nb O O Ce O O O O Ce O O O O Ce O Ce O O O Ce O", "tags": "0110000011001011011111110101001001100110111010111110011011000011000001101222211212122212221112222212212111211111211122111211212112221111222121221111111111111111111111111", "positions_angstrom": [[5.218, 5.362, 8.187], [1.747, 6.275, 11.742], [0.369, 4.949, 9.837], [4.324, 3.213, 6.298], [1.137, 1.319, 6.114], [6.629, 0.207, 6.316], [0.399, 10.289, 8.268], [4.559, 6.758, 7.628], [2.502, 5.471, 9.228], [1.627, 1.689, 18.728], [2.836, 3.386, 5.656], [2.194, 7.564, 6.844], [0.915, 7.883, 9.894], [7.838, 1.337, 8.433], [1.816, 3.96, 9.28], [9.056, 3.27, 9.496], [4.456, 1.588, 6.427], [8.984, 9.166, 9.776], [10.524, 4.835, 16.359], [8.903, 9.927, 11.235], [5.566, 5.561, 9.729], [4.252, 9.987, 9.617], [3.391, 0.721, 10.238], [10.122, 10.234, 15.182], [0.028, 6.51, 5.695], [2.345, 9.315, 12.718], [10.154, 7.907, 7.849], [1.459, 6.376, 10.216], [5.563, 3.87, 5.422], [4.366, 4.037, 7.72], [3.223, 1.975, 11.241], [4.326, 9.26, 6.475], [7.028, 4.199, 6.124], [9.272, 4.827, 9.277], [7.52, 2.758, 16.877], [3.38, 8.829, 8.84], [7.637, 2.713, 6.332], [5.067, 9.242, 10.751], [9.929, 8.628, 14.936], [1.472, 2.885, 6.392], [7.657, 5.574, 16.21], [0.891, 7.644, 17.129], [6.135, 8.832, 11.898], [0.607, 7.782, 6.525], [6.14, 3.096, 11.95], [0.201, 0.11, 6.646], [2.148, 0.141, 13.564], [4.55, 2.828, 11.61], [2.63, 2.298, 16.539], [7.384, 9.842, 11.702], [5.617, 9.085, 13.365], [1.792, 2.91, 7.984], [9.182, 0.542, 6.335], [6.742, 5.861, 10.822], [8.216, 1.935, 9.884], [9.522, 5.233, 7.745], [6.909, 2.342, 10.731], [2.211, 3.05, 10.524], [10.381, 8.952, 9.081], [7.81, 1.194, 6.832], [5.103, 0.162, 6.868], [3.623, 8.076, 7.414], [8.229, 5.74, 10.083], [9.159, 0.996, 10.799], [5.194, 0.178, 8.476], [0.514, 9.245, 5.811], [6.644, 5.122, 7.419], [0.252, 3.848, 5.919], [9.777, 5.136, 6.158], [2.414, 7.438, 16.459], [5.818, 0.92, 15.372], [8.309, 4.967, 5.436], [2.064, 9.683, 18.87], [5.648, 8.247, 22.707], [5.65, 5.528, 22.522], [2.152, 6.782, 24.104], [2.151, 5.529, 22.522], [2.232, 7.17, 19.123], [9.097, 5.784, 20.384], [5.646, 1.527, 24.096], [10.118, 5.956, 13.97], [3.897, 0.234, 24.46], [0.33, 6.846, 20.619], [7.398, 9.365, 22.993], [0.399, 4.12, 23.01], [2.146, 3.002, 22.714], [3.925, 8.276, 19.19], [7.395, 2.674, 24.53], [9.145, 1.527, 24.098], [9.148, 3.005, 22.717], [3.358, 8.781, 16.923], [7.571, 2.042, 15.081], [6.611, 1.823, 19.676], [7.398, 7.929, 24.526], [2.142, 0.278, 22.509], [9.152, 5.533, 22.528], [9.145, 0.28, 22.509], [2.15, 8.249, 22.706], [7.392, 6.948, 20.455], [0.396, 2.674, 24.532], [5.647, 0.276, 22.508], [8.656, 0.406, 15.131], [3.898, 4.117, 23.003], [0.429, 8.206, 19.115], [5.548, 6.999, 18.669], [5.666, 5.653, 20.353], [3.9, 7.93, 24.525], [2.138, 0.526, 20.427], [7.417, 8.388, 18.931], [2.373, 0.306, 17.069], [4.046, 6.907, 20.7], [3.796, 9.594, 20.816], [5.649, 6.781, 24.105], [6.551, 4.67, 11.884], [0.438, 1.739, 20.889], [3.942, 4.414, 20.769], [7.395, 0.232, 24.465], [3.902, 5.485, 24.477], [1.922, 4.215, 18.984], [5.803, 4.377, 18.68], [3.803, 1.672, 20.487], [3.899, 9.365, 22.989], [7.449, 4.385, 20.794], [7.42, 9.848, 20.804], [7.399, 5.486, 24.483], [9.2, 9.517, 18.912], [9.149, 8.252, 22.715], [0.395, 9.633, 20.827], [9.226, 0.337, 20.392], [5.649, 3.001, 22.711], [0.406, 5.486, 24.486], [2.145, 1.527, 24.097], [5.661, 9.493, 18.933], [5.482, 0.425, 20.354], [7.592, 3.242, 18.748], [9.224, 1.903, 19.106], [0.4, 9.367, 22.991], [0.394, 0.232, 24.466], [9.151, 6.784, 24.111], [2.256, 5.68, 20.437], [7.398, 4.119, 23.008], [3.318, 6.17, 16.902], [3.896, 2.675, 24.526], [0.403, 7.93, 24.524], [0.141, 4.278, 14.653], [5.297, 7.337, 15.283], [3.811, 2.94, 18.476], [4.777, 3.729, 16.176], [0.352, 3.056, 19.468], [0.59, 0.335, 13.98], [1.899, 3.711, 14.246], [0.844, 7.791, 13.204], [9.186, 7.03, 18.63], [7.383, 8.31, 16.922], [4.154, 0.928, 18.052], [2.645, 1.456, 12.665], [5.62, 9.34, 15.525], [9.964, 9.196, 12.133], [2.114, 7.464, 14.873], [0.476, 0.028, 16.526], [0.393, 4.34, 20.933], [9.255, 6.836, 16.288], [9.381, 4.346, 18.928], [3.758, 2.623, 14.816], [6.378, 2.647, 13.458], [9.224, 3.093, 14.379], [6.61, 7.297, 11.509], [5.528, 5.819, 16.666], [3.034, 0.279, 14.946]]}, "run_times": ["melt and quench of 2 cells with the learned potential PET-MAD, 64 runs (169 atoms): 2,095 to 5,695 s each on 4 vCPUs (AMD EPYC, Intel Xeon).", "r²SCAN relaxation, 127 runs (169 atoms): 546 to 6,864 s each on 16 vCPUs (AMD EPYC, Intel Xeon).", "HSE06 single point, 4 runs (169 atoms): 672 to 1,962 s each on 16 vCPUs (AMD EPYC, Intel Xeon).", "r²SCAN relaxation, with no result as it passed its time limit: 21,604 s on 16 vCPUs (Intel Xeon)."]}